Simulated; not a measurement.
{"formula": "Ba6Mg7H26", "space_group": "Immm", "property": "effective masses", "method": {"name": "r²SCAN without spin–orbit coupling or phonons, as the bare bands' conductivity masses, averaged over each edge's carriers at 300 K", "program": "The DFT code and BoltzTraP2 26.3.1", "known_error": "In our tests against HSE06 with spin–orbit coupling, r²SCAN's mean masses were 8% off for the electrons of 12 semiconductors and 13% off for the holes of nine, which were mostly too light."}, "notes": ["A carrier's mass is the harmonic mean over directions.", "The distance to the next band is the least at one k-point, among the states within 0.1 eV of the edge.", "Coordinates of k are in the reciprocal axes of the conventional cell.", "The remaining notes are on the crystal's structure and ground state.", "The gap in r²SCAN is typically 20 to 30% too narrow, by our tests."], "structure": {"cell": {"a": 5.779, "b": 11.901, "c": 14.907}, "sites": [["Ba", "4i", 0, 0, 0.144], ["Ba", "8l", 0, 0.2407, 0.3525], ["Mg", "2b", 0, 0.5, 0.5], ["Mg", "4f", 0.2546, 0.5, 0], ["Mg", "4g", 0, 0.2415, 0], ["Mg", "4j", 0.5, 0, 0.2813], ["H", "4i", 0, 0, 0.4108], ["H", "4j", 0.5, 0, 0.129], ["H", "4j", 0.5, 0, 0.4132], ["H", "8l", 0, 0.2244, 0.127], ["H", "8n", 0.2497, 0.1147, 0], ["H", "8n", 0.2645, 0.3378, 0], ["H", "16o", 0.2311, 0.3878, 0.2455]], "relaxed_in": "r²SCAN", "starting_structure": "a calculated one from the Materials Project"}, "values": {"electron_mass_mₑ": 0.97, "electron_masses_by_direction_mₑ": {"along a": 0.64, "along b": 1.2, "along c": 1.4}, "electron_density_of_states_mass_mₑ": 1.7, "effective_density_of_conduction_states_at_300_K_per_cm3": 5.8e+19, "conduction_bottom_at": "near k = (0, 0.53, 0)", "distance_to_the_next_conduction_band_eV": 0.34, "hole_mass_mₑ": 2.0, "hole_masses_by_direction_mₑ": {"along a": 0.92, "along c": 3.6, "along b": 6.7}, "hole_density_of_states_mass_mₑ": 4.0, "effective_density_of_valence_states_at_300_K_per_cm3": 2e+20, "valence_top_at": "near k = (0.56, 0.2, 0)", "distance_to_the_next_valence_band_eV": 0.32}, "ground_state": {"method": "r²SCAN", "program": "dft", "energy_above_hull_meV_per_atom": 0, "magnetic_order": "none"}, "run_times": {"this_property": ["r²SCAN single point with band energies, 5 runs (39 atoms, 24 k-points): from 8 s (bands at 30 k-points) to 45 s (bands at 256 k-points) on 16 vCPUs (AMD EPYC), summing to 2.6 min.", "r²SCAN single point with band energies, 2 runs (39 atoms, 24 k-points): 14 s (bands at 4 k-points) and 14 s (bands at 2 k-points) on 4 vCPUs (AMD EPYC).", "BoltzTraP2, band interpolation and Boltzmann transport (39 atoms, 5 bands, 448 irreducible k-points): 9 s on 4 vCPUs (AMD EPYC).", "Together these used 44 vCPU-minutes."]}}